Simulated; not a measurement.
{"series": "Loss of nPr from Ga(nPr)Z2 as a radical, in the gas", "what_changes": "the ligand Z, which stays", "about": "These values are gathered from the members' own records, and the series may have further members that aren't given here. A pair of members is compared in the methods that have both. The methods disagree on it if two put it in opposite orders, each by more than any stated margin, and it's otherwise too close to tell if one is within that margin. Signs are counted likewise. A percentage is null where the mean size is within the margin. Agreement between methods doesn't show that they're right.", "quantities": [{"quantity": "the reaction's enthalpy at 298 K, in kJ/mol", "methods_and_checks": ["Single points, in Gaussian bases, on PBE0-D3(BJ) structures, with shared vibrational and spin–orbit terms. CCSD(T) is in a triple-zeta basis, with MP2's correction to quadruple zeta. A member may never have been made. The check that follows covers only the members that are marked as within it. On 36 measured main-group bond enthalpies (nearly all to H, halogens or alkyls, and none of them to Ga or In), ωB97M-V is off by a mean of 10 kJ/mol (3.1%), and passes the marks that were set beforehand."], "members": [{"member": "GaH2(nPr) (Z = H)", "ωB97M-V": 298.7, "PBE0-D3(BJ)": 288.2, "r²SCAN-D4": 274.4, "ωB97M(2)": 305.5, "CCSD(T)": 305.3}, {"member": "GaMe2(nPr) (Z = Me)", "ωB97M-V": 299.7, "PBE0-D3(BJ)": 287.6, "r²SCAN-D4": 273.3, "ωB97M(2)": 305.8, "CCSD(T)": 306.0}, {"member": "Ga(nPr)3 (Z = nPr, propyl)", "ωB97M-V": 302.3, "PBE0-D3(BJ)": 287.4, "r²SCAN-D4": 273.1, "ωB97M(2)": 306.7, "CCSD(T)": 306.1}, {"member": "Ga(nPr)Cl2 (Z = Cl)", "ωB97M-V": 301.8, "PBE0-D3(BJ)": 291.0, "r²SCAN-D4": 276.7, "ωB97M(2)": 309.4, "CCSD(T)": 310.6}], "agreement": {"margin": 4.0, "all methods": {"on_each_member's_sign": {"agree": 4, "disagree": 0}, "on_each_pair's_order": {"agree": 0, "disagree": 0, "too_close_to_tell": 6}}, "PBE0-D3(BJ) against ωB97M-V": {"on_each_member's_sign": {"agree": 4, "disagree": 0}, "on_each_pair's_order": {"agree": 0, "disagree": 0, "too_close_to_tell": 6}, "mean_difference": -12.1, "mean_absolute_difference_as_percent_of_the_mean_size": 4.0, "mean_absolute_difference_in_changes_between_members_as_percent_of_their_mean_size": null}, "r²SCAN-D4 against ωB97M-V": {"on_each_member's_sign": {"agree": 4, "disagree": 0}, "on_each_pair's_order": {"agree": 0, "disagree": 0, "too_close_to_tell": 6}, "mean_difference": -26.2, "mean_absolute_difference_as_percent_of_the_mean_size": 8.7, "mean_absolute_difference_in_changes_between_members_as_percent_of_their_mean_size": null}, "ωB97M(2) against ωB97M-V": {"on_each_member's_sign": {"agree": 4, "disagree": 0}, "on_each_pair's_order": {"agree": 0, "disagree": 0, "too_close_to_tell": 6}, "mean_difference": 6.22, "mean_absolute_difference_as_percent_of_the_mean_size": 2.1, "mean_absolute_difference_in_changes_between_members_as_percent_of_their_mean_size": null}, "CCSD(T) against ωB97M-V": {"on_each_member's_sign": {"agree": 4, "disagree": 0}, "on_each_pair's_order": {"agree": 0, "disagree": 0, "too_close_to_tell": 6}, "mean_difference": 6.38, "mean_absolute_difference_as_percent_of_the_mean_size": 2.1, "mean_absolute_difference_in_changes_between_members_as_percent_of_their_mean_size": null}}}, {"quantity": "the length of the bond that breaks, in Å", "methods_and_checks": ["Relaxed in PBE0-D3(BJ), in the DFT code. On 33 measured gas-phase bond lengths, PBE0-D3(BJ) is off by a mean of 0.009 Å (0.5%), and passes the marks that were set beforehand."], "members": [{"member": "GaH2(nPr) (Z = H)", "PBE0-D3(BJ)": 1.964}, {"member": "GaMe2(nPr) (Z = Me)", "PBE0-D3(BJ)": 1.973}, {"member": "Ga(nPr)3 (Z = nPr, propyl)", "PBE0-D3(BJ)": 1.978}, {"member": "Ga(nPr)Cl2 (Z = Cl)", "PBE0-D3(BJ)": 1.945}]}]}